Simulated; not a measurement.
{"formula": "SrAg2S2", "space_group": "P-3m1", "property": "effective masses", "method": {"name": "r²SCAN without spin–orbit coupling or phonons, as the bare bands' conductivity masses, averaged over each edge's carriers at 300 K", "program": "The DFT code and BoltzTraP2 26.3.1", "known_error": "In our tests against HSE06 with spin–orbit coupling, r²SCAN's mean masses were 8% off for the electrons of 12 semiconductors and 13% off for the holes of nine, which were mostly too light."}, "notes": ["A carrier's mass is the harmonic mean over directions.", "The distance to the next band is the least at one k-point, among the states within 0.1 eV of the edge.", "Spin–orbit coupling splits a degenerate valence top, and can make the holes' density-of-states mass lighter.", "The remaining notes are on the crystal's structure and ground state.", "r²SCAN puts Cu's and Ag's filled d levels too high, so such a compound's gap is typically 0.6 to 1.1 eV too narrow, and can close."], "structure": {"cell": {"a": 4.282, "c": 7.02}, "sites": [["Ag", "2d", "1/3", "2/3", 0.379], ["Sr", "1a", 0, 0, 0], ["S", "2d", "1/3", "2/3", 0.7603]], "relaxed_in": "r²SCAN", "starting_structure": "a calculated one from the Alexandria database"}, "values": {"electron_mass_mₑ": 0.21, "electron_masses_by_direction_mₑ": {"in the ab plane": 0.22, "along c": 0.21}, "electron_density_of_states_mass_mₑ": 0.2, "effective_density_of_conduction_states_at_300_K_per_cm3": 2.3e+18, "conduction_bottom_at": "Γ", "distance_to_the_next_conduction_band_eV": 1.94, "hole_mass_mₑ": 1.0, "hole_masses_by_direction_mₑ": {"in the ab plane": 0.93, "along c": 1.3}, "hole_density_of_states_mass_mₑ": 1.9, "effective_density_of_valence_states_at_300_K_per_cm3": 6.8e+19, "valence_top_at": "Γ", "distance_to_the_next_valence_band_eV": 0.0}, "ground_state": {"method": "r²SCAN", "program": "dft", "energy_above_hull_meV_per_atom": 2, "magnetic_order": "none"}, "notes_on_the_results": {"notes": ["Two bands meet at the valence top."]}, "run_times": {"this_property": ["r²SCAN single point with band energies, 6 runs (5 atoms, 108 k-points): from 7 s (bands at 69 k-points) to 15 s (bands at 125 k-points) on 4 vCPUs (AMD EPYC), summing to 67 s.", "BoltzTraP2, band interpolation and Boltzmann transport (5 atoms, 4 bands, 604 irreducible k-points): 43 s on 4 vCPUs (AMD EPYC).", "Together these used 7.3 vCPU-minutes."]}}